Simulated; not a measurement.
{"material": "amorphous Ge₁₈Te₄₇S₃₅", "family": "selector and phase-change alloys", "design": {"base": "Te", "second": "Ge", "second_percent": 18, "third": "S", "third_percent": 35, "fourth": null, "fourth_percent": 0}, "nominal_atomic_percent": {"Ge": 18.0, "S": 35.0, "Te": 47.0}, "method": "A learned potential (a NEP) cooled 6 melts of about 100 atoms (starting temperature 1200 K) at 0.7 K/ps, under 0.3 GPa, and another, PET-MAD, annealed them. r²SCAN+rVV10 then relaxed each glass's atoms and volume at 0 K. The melts were cooled under a load, which was chosen to bring six trial glasses near their measured densities. So fast a quench leaves more disorder than a real glass has, and the composition may really crystallise or unmix. The cells were relaxed in r²SCAN+rVV10 at one k-point, without spin, first by VASP and then more tightly by our DFT code, which moved a cell's atoms by up to 0.91 Å. The density, the neighbours, the spectrum and HSE06's levels are our DFT code's, of the cells as it left them. The moduli, the formation energy and any dielectric constant are VASP's, of the cells as VASP had left them. A cell counts as relaxed if no force is over 0.15 eV/Å. A learned potential proposes how the ions follow a strain or a field, and directions in which it slides are pinned. That can leave one cell's modulus a fifth too high. The moduli are Voigt's averages, an upper bound. Neighbours are counted within 0.4 Å of the sum of their covalent radii but not across four-membered rings, and their means are over the atoms. The mean bond length averages each kind of bond's median. The formation energy is from the elements' crystals and molecules, whose runs had their own cutoff and k-meshes, with no correction. The electrons' responses are plain r²SCAN's. The spectrum is our DFT code's, of independent electrons on a 2×2×2 mesh, with the empty bands raised by HSE06's shift. Tauc's line is fitted where α is 100,000 to 400,000 per cm. The index is at 1550 nm, from that spectrum alone. The index leaves out the defects' absorption, below the Tauc gap or under 0.25 eV in r²SCAN. From that cut up to the foot of the range of Tauc's fit, or to 0.2 eV above the cut if that is higher, ε₂ is capped by a curve of Tauc's form, (1 − cut/E)², which is scaled to meet the spectrum there, so that ε₂ falls to zero with no step. That shape is a choice. The index's standard error holds the cut and the cap still. A nearly gapless cell's index can be a fifth from the others'. The gap between a cell's HSE06 levels is left out where its gap at Γ in r²SCAN+rVV10 is under 0.25 eV, as such a cell may have a lower state with spin. In plain r²SCAN the mean gap of the cells whose HSE06 gaps are given is 0.56 eV at Γ, but 0.38 eV on the spectrum's mesh, so a gap at Γ can overstate a cell's band gap.", "check_against_measurements": {"summary": "Against measurements on chalcogenide films and glasses, this method's mean error, and its root-mean-square error in a change, were: density 3% low and 4% (32 cases, and 1 with no value); Young's modulus 14% low and 20% (32 cases); index 7% high and 11% (18 cases); dielectric constant κ 4% high and 24% (8 cases, and 2 with no value); Tauc gap 22% low and 29% (27 cases). Over amorphous materials of all sorts, they were 1% high and 2% for 50 bond lengths, and 1% high and 13% for 53 coordination numbers. Between like materials the Tauc gap did no better than predicting no change. There were too few cases to judge dielectric constant κ. No formation energy or thermal conductivity was compared. The check didn't have the cap on the spectrum, or our DFT code's relaxation, spectra and levels, so the errors with those are untested.", "properties": {"density": {"bar": "met", "least_change_taken_as_resolved": "10%"}, "Young's modulus": {"bar": "missed, with an error in a change of 20%, against a bar of 13% and 44% for predicting no change", "least_change_taken_as_resolved": "22%"}, "refractive index": {"bar": "missed, with an error in a change of 11%, against a bar of 3.5% and 22% for predicting no change", "least_change_taken_as_resolved": "13%"}, "mean bond length": {"bar": "missed, with an error in a change of 2.7% among films, against a bar of 2% and 22% for predicting no change", "least_change_taken_as_resolved": "4%"}, "mean coordination number": {"bar": "missed, with an error in a change of 13% (15% among films), against a bar of 10% and 69% for predicting no change", "least_change_taken_as_resolved": "17%"}}, "failed": {"Tauc gap, between like materials": "an error in a change of 29%, against a bar of 9% and 24% for predicting no change"}}, "caution": "Some of these results are doubtful; see the notes after them.", "density_g_per_cm3": {"mean": 4.424, "standard_error": 0.03, "cells": 6}, "youngs_modulus_gpa": null, "refractive_index": {"mean": 3.18, "standard_error": 0.059, "cells": 6}, "tauc_gap_ev": {"mean": 0.947, "standard_error": 0.08, "cells": 6}, "mean_coordination": {"mean": 2.4, "standard_error": 0.013, "cells": 6}, "mean_bond_length_angstrom": {"mean": 2.465, "standard_error": 0.004, "cells": 6}, "formation_energy_ev_per_atom": {"mean": -0.085, "standard_error": 0.003, "cells": 6}, "reuss_lower_bound_on_youngs_modulus_gpa": null, "neighbours": {"Ge": {"S": {"number": 3.454, "median_distance_angstrom": 2.237}, "Te": {"number": 0.528, "median_distance_angstrom": 2.606}}, "S": {"Ge": {"number": 1.776, "median_distance_angstrom": 2.237}, "Te": {"number": 0.205, "median_distance_angstrom": 2.456}}, "Te": {"Ge": {"number": 0.202, "median_distance_angstrom": 2.606}, "S": {"number": 0.152, "median_distance_angstrom": 2.456}, "Te": {"number": 1.745, "median_distance_angstrom": 2.782}}}, "spectrum": {"note": "Near and below the gap it includes the defect states that so fast a quench leaves. There one cell's transition can dominate, and so coarse a mesh can exaggerate it. Points that those lowest transitions dominate are left out.", "photon_energy_ev": [0.9, 1.4, 1.9, 2.4, 2.9, 3.4, 3.9], "epsilon_2": [1.967, 3.152, 5.973, 8.571, 9.825, 9.455, 7.884]}, "each_cells_hse06_gap_between_levels_at_gamma_ev": [0.567, null, null, 0.769, 1.388, 0.566], "hse06_shift_of_the_spectrum_ev": 0.375, "each_cells_refractive_index": [3.39, 2.997, 3.28, 3.202, 3.057, 3.14], "notes_on_the_results": {"known_limit": "A later test found that the cells of amorphous Ge₁₈Te₄₇S₃₅ have partly unmixed. On average, Te is 78% of the atoms in a cell's richer half and 23% in the other, where a random mix would give about 55% and 39%. The means over the cells may therefore depend on their size, and needn't be a uniform film's.", "why_null": "Values of youngs_modulus_gpa and reuss_lower_bound_on_youngs_modulus_gpa that aren't known to be sound are left out.", "remarks": ["Cell 1 gave no response to a field. As VASP had left it, its gap in r²SCAN is under 0.25 eV on the spectrum's finer mesh, which is too narrow for a finite field, and its response is left out.", "Cell 2 gave no response to a field. As VASP had left it, its gap in r²SCAN is under 0.25 eV, which is too narrow for a finite field.", "Cell 3 gave no response to a field. As VASP had left it, its gap in r²SCAN is under 0.25 eV, which is too narrow for a finite field.", "Cell 4 gave no response to a field. As VASP had left it, its Born charges missed their sum rule by over 0.1 e an atom, as a stalled run's can, and it is left out.", "HSE06's highest filled and lowest empty levels at Γ may be a defect's.", "HSE06's shift is how much further apart it puts the six levels on each side of the gap, on average, than r²SCAN does.", "Tauc's line is fitted to the cells' mean r²SCAN spectrum of independent electrons, raised by HSE06's shift, where α is 100,000 to 400,000 cm⁻¹.", "The cells that have a spectrum have a mean density of 4.424 g/cm³.", "The index depends on the place and the shape of its cut. With a linear ramp from 0.2 eV below the cut to 0.2 eV above it, in place of the cap, it would be 3.291."]}, "run_times": ["melt and quench on a learned NEP in LAMMPS, and an anneal on PET-MAD-S 1.6, 6 runs (100 atoms): 788 to 1,086 s each on 4 vCPUs (AMD EPYC, Intel Xeon).", "r²SCAN+rVV10 relaxation in our DFT code, 6 runs (100 atoms): 180 to 830 s each on 8 vCPUs (Intel Xeon).", "r²SCAN optical spectrum and HSE06 levels in our DFT code, 6 runs (100 atoms): 105 to 243 s each on 16 vCPUs (AMD EPYC, Intel Xeon)."]}